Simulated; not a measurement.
{"formula": "Ba2GaNbO6", "space_group": "Fm-3m", "property": "relaxed structure and formation energy", "method": {"name": "r²SCAN", "program": "dft", "known_error": "On oxides and halides in our tests, it missed measured formation enthalpies by 0.07 eV per atom and volumes by 1% on average. Its competing phases and elements may have used any of our builds. Put on one zero, their energies agreed within 0.13 meV per atom in nine of ten, but about one magnetic run in fifty ended in another state."}, "notes": ["A learned potential took the relaxation's first steps, and DFT finished it. No distortion of lower symmetry was looked for, except any that an order of spins or orbitals brings, so the crystal may be unstable against one.", "The hull is built from a list of measured and predicted phases of these elements, in the same method. Most of those were relaxed by a learned potential and then loosely by DFT, which in a few left the potential's cell as it was.", "In our tests the cohesive energies of 22 transition metals missed by 0.4 eV per atom on average, and a compound carries its elements' errors in proportion.", "The formation energy is relative to bcc Ba, α-Ga, bcc Nb and O₂ molecules.", "Our list of phases has no other structure of this formula, so none was compared.", "In a wide-gap oxide of Ti, V, Nb, Ta, Mo or W, the gap in r²SCAN is typically 0 to 15% below the measured edge of absorption, by our tests."], "values": {"formation_energy_eV_per_atom": -2.943, "energy_above_hull_meV_per_atom": 0, "cohesive_energy_eV_per_atom": 5.98, "band_gap_eV": 3.75, "gap_is_direct": false, "least_direct_gap_eV": 3.78, "density_g_per_cm3": 6.76, "volume_Å3_per_atom": 13.11, "magnetic_order": "none", "dimensions_of_bonding": 3, "is_polar": false, "nearest_neighbours_Å": {"Nb–O": 2.0, "Ga–O": 2.03, "Ba–O": 2.85}, "neighbours": {"Ba": "12 O at 2.85 Å [BaO₁₂ cuboctahedron]", "Ga": "6 O at 2.03 Å [GaO₆ octahedron]", "Nb": "6 O at 2.00 Å [NbO₆ octahedron]", "O": "1 Nb at 2.00 Å, 1 Ga at 2.03 Å (Nb–O–Ga 180°) and 4 Ba at 2.85 Å"}, "shortest_distances_of_other_pairs_Å": {"Ba–Ga": 3.49, "Ba–Nb": 3.49}, "lowest_mixture_of_other_formulas": [{"formula": "Ba5Nb4O15", "space_group": "P-3m1", "share_of_atoms": 0.6, "formation_energy_eV_per_atom": -3.21, "structure_is_from": "the Materials Project"}, {"formula": "Ba3Ga4O9", "space_group": "P-1", "share_of_atoms": 0.4, "formation_energy_eV_per_atom": -2.528, "structure_is_from": "the Materials Project"}], "energy_above_that_mixture_meV_per_atom": -5}, "structure": {"cell": {"a": 8.064}, "sites": [["Ba", "8c", 0.25, 0.25, 0.25], ["Ga", "4a", 0, 0, 0], ["Nb", "4b", 0.5, 0.5, 0.5], ["O", "24e", 0.2516, 0, 0]], "relaxed_in": "r²SCAN", "before_relaxation": {"source": "a calculated one from the Alexandria database", "space_group": "Fm-3m", "cell": {"a": 8.177}, "sites": [["Ba", "8c", 0.25, 0.25, 0.25], ["Ga", "4a", 0, 0, 0], ["Nb", "4b", 0.5, 0.5, 0.5], ["O", "24e", 0.2513, 0, 0]]}}, "notes_on_the_results": {"notes": ["Through its 12 O, Ba shares faces with 6 Ba, 4 Ga and 4 Nb, and corners with 12 Ba. Through its 6 O, Ga shares faces with 8 Ba, and corners with 6 Nb. Through its 6 O, Nb shares faces with 8 Ba, and corners with 6 Ga.", "The relaxed crystal is itself among the listed phases, one from Alexandria.", "No moments survive from a start with parallel spins.", "The band gap is indirect, from Γ to X. The least direct gap lies at a point near k = (0.44, 0, 0). Here k is in the reciprocal axes of the conventional cell."]}, "run_times": {"relaxation_and_ground_state": ["The learned potential PET-MAD, first guess at the structure, which DFT may not use (10 atoms): 10 s on 4 vCPUs (AMD EPYC).", "r²SCAN single point, 2 runs (10 atoms): 7 s (4×4×4 k-mesh, spin-polarised) and 7 s (7×7×7 k-mesh) on 4 vCPUs (AMD EPYC).", "r²SCAN relaxation (10 atoms, 4×4×4 k-mesh, 4 steps): 6 s on 4 vCPUs (AMD EPYC).", "r²SCAN single point with band energies, 2 runs (10 atoms, 4×4×4 k-mesh): 6 s (bands at 33 k-points) and 6 s (bands at 13 k-points) on 4 vCPUs (AMD EPYC).", "Together these used 2.8 vCPU-minutes."]}}